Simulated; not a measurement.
{"formula": "Ba2UO2(PO4)2", "space_group": "P-1", "property": "effective masses", "method": {"name": "r²SCAN without spin–orbit coupling or phonons, as the bare bands' conductivity masses, averaged over each edge's carriers at 300 K", "program": "The DFT code and BoltzTraP2 26.3.1"}, "notes": ["A carrier's mass is the harmonic mean over directions.", "The distance to the next band is the least at one k-point, among the states within 0.1 eV of the edge.", "A density-of-states mass gives the effective density of states at 300 K, and can lie under the conductivity mass where a band isn't parabolic.", "Values are capped at 50 mₑ. A heavier mass is only rough, and the interpolation's noise can make it far too light.", "In reality an actinide's 5f bands are much changed by spin–orbit coupling and by correlation, which are left out, so the figures for any edge that is made of them are only a rough guide.", "Coordinates of k are in the reciprocal axes of the conventional cell.", "The remaining notes are on the crystal's structure and ground state.", "Where empty 5f levels set the gap, that in r²SCAN can be far narrower than a hybrid functional's, and we haven't tested it against measurement.", "With spin–orbit coupling a gap in r²SCAN is usually too narrow, so it needn't be nearer the real one than the gap without."], "caution": "Some of these results are doubtful; see the notes after them.", "values": {"electron_mass_mₑ": "over 50", "electron_masses_by_direction_mₑ": {"at 4° from [110]": "over 50", "at 22° from [011]": "over 50", "at 23° from [1−11]": "over 50"}, "electron_density_of_states_mass_mₑ": 37, "effective_density_of_conduction_states_at_300_K_per_cm3": 5.7e+21, "conduction_bottom_at": "zone-boundary point k = (0, 0, 0.5)", "distance_to_the_next_conduction_band_eV": 0.01, "hole_mass_mₑ": 13, "hole_masses_by_direction_mₑ": {"at 18° from [110]": 6.9, "at 15° from [1−1−1]": 18, "at 5° from [101]": 47}, "hole_density_of_states_mass_mₑ": 8.8, "effective_density_of_valence_states_at_300_K_per_cm3": 6.5e+20, "valence_top_at": "zone-boundary point k = (0.5, 0, 0)", "distance_to_the_next_valence_band_eV": 0.04}, "structure": {"cell": {"a": 6.755, "b": 8.674, "c": 9.163, "alpha": 105.51, "beta": 94.42, "gamma": 110.27}, "sites": [["Ba", "2i", 0.15, 0.0455, 0.2609], ["Ba", "2i", 0.1844, 0.5803, 0.8066], ["U", "2i", 0.4974, 0.7462, 0.2876], ["P", "2i", 0.2089, 0.821, 0.5298], ["P", "2i", 0.2258, 0.3086, 0.0364], ["O", "2i", 0.0019, 0.8086, 0.9617], ["O", "2i", 0.0572, 0.7212, 0.6154], ["O", "2i", 0.1426, 0.7391, 0.3517], ["O", "2i", 0.2071, 0.008, 0.5735], ["O", "2i", 0.2471, 0.5017, 0.1016], ["O", "2i", 0.2546, 0.2855, 0.8656], ["O", "2i", 0.3934, 0.2733, 0.1268], ["O", "2i", 0.4421, 0.834, 0.5619], ["O", "2i", 0.4133, 0.388, 0.6269], ["O", "2i", 0.4298, 0.8676, 0.1735]], "relaxed_in": "r²SCAN", "starting_structure": "a measured one from the Crystallography Open Database"}, "ground_state": {"method": "r²SCAN", "program": "dft", "energy_above_hull_meV_per_atom": 0, "magnetic_order": "none"}, "notes_on_the_results": {"notes": ["The conduction band comes within 0.02 eV of its bottom at the zone-boundary point k = (0.5, 0, 0) too.", "Electrons, whose edge lies at the zone-boundary point k = (0, 0, 0.5): 1200 mₑ at 4° from [110], 5000 at 22° from [011] and 17000 at 23° from [1−11], with a harmonic mean of 2800. Their band comes within 0.02 eV of that edge at the zone-boundary point k = (0.5, 0, 0), where the gap counts as direct. Their density-of-states mass, with all bands and valleys, is 37.4 mₑ. At the edge's own wavevector, the next band lies 0.02 eV higher. Among the states within 0.1 eV of the edge, that vertical distance falls to about 0.01 eV."], "on_the_method": {"known_error": "We have no test on bands as narrow as its electrons' and holes', whose masses depend strongly on the functional, and whose real carriers often hop as small polarons."}}, "run_times": {"this_property": ["r²SCAN single point with band energies, 5 runs (30 atoms, 36 k-points): from 18 s (bands at 1 k-point) to 97 s (bands at 320 k-points) on 16 vCPUs (AMD EPYC), summing to 4.8 min.", "BoltzTraP2, band interpolation and Boltzmann transport (30 atoms, 17 bands, 254 irreducible k-points): 12 s on 4 vCPUs (Intel Xeon).", "Together these used 78 vCPU-minutes."]}}